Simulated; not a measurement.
{"formula": "Y3Mg3ZnGa2", "space_group": "P-62m", "property": "electric field gradients and quadrupole couplings", "method": {"name": "r²SCAN", "program": "dft", "known_error": "In our tests on 74 crystals, 83 quadrupole couplings of various elements lay typically 10% from the measured ones, and within 25% four times in five, though small ones can be far off."}, "notes": ["The gradients are for atoms at rest. Vzz is the tensor's principal value of largest size. A coupling is the size of eQVzz/h, for the isotope's tabulated quadrupole moment Q (Stone, IAEA, INDC(NDS)-0833, 2021)."], "caution": "Some of these results are doubtful; see the notes after them.", "structure": {"cell": {"a": 7.308, "c": 4.369}, "sites": [["Y", "3f", 0.4233, 0, 0], ["Mg", "3g", 0.757, 0, 0.5], ["Zn", "1a", 0, 0, 0], ["Ga", "2d", "1/3", "2/3", 0.5]], "relaxed_in": "r²SCAN", "starting_structure": "a calculated one from the Open Quantum Materials Database"}, "values": {"sites": {"Y": {"Vzz_1e21_V_per_m2": -5.6, "asymmetry": 0.96}, "Mg": {"Vzz_1e21_V_per_m2": 0.12, "asymmetry": 0.87, "isotope": "25Mg", "quadrupole_coupling_size_MHz": 0.6, "highest_NQR_line_MHz": 0.162}, "Zn": {"Vzz_1e21_V_per_m2": -0.04}, "Ga": {"Vzz_1e21_V_per_m2": -4.35, "asymmetry": 0.0, "Vzz_axis": "along c", "isotope": "69Ga", "quadrupole_coupling_size_MHz": 18.0, "highest_NQR_line_MHz": 9.0}}}, "ground_state": {"method": "r²SCAN", "program": "dft", "energy_above_hull_meV_per_atom": 0, "magnetic_order": "none"}, "notes_on_the_results": {"notes": ["By Löwdin's projections, Ga's p orbital along the axis of Vzz holds 1.05 electrons, and the two across it 1.06 each on average. These counts move charge from anions to cations, so they compare only between sites with like neighbours, and to about 0.03 electron. In our tests an imbalance of under 0.2 electron followed the gradient poorly.", "At Y, Mg and Zn, a coarser mesh of k-points may change the gradient by up to a quarter, or by 0.04 × 10²¹ V/m² where it is small.", "At Zn the asymmetry comes out as 0.00, and 67Zn's coupling and highest NQR line as 0.113 and 0.034 MHz. Only Vzz is given as a value, and it shows only that the gradient is near zero, since in a metal so small a one may be mostly the k-mesh's noise.", "Where the asymmetry is near 1, Vzz's sign and axis say little."]}, "run_times": {"this_property": ["r²SCAN single point with electric field gradients (9 atoms, 2,299 k-points): 20 s on 16 vCPUs (AMD EPYC).", "r²SCAN single point with electric field gradients (9 atoms, 1,215 k-points): 32 s on 4 vCPUs (AMD EPYC).", "r²SCAN single point (9 atoms, 588 k-points): 27 s on 4 vCPUs (AMD EPYC).", "Together these used 9.3 vCPU-minutes."]}}